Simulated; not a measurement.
{"material": "Sc(0001) on Nb₂C(01−12) (anti-CdI₂ structure)", "family": "metal films on conducting carbides and nitrides", "design": {"metal": "Sc(0001)", "substrate": "Nb2C(01-12)"}, "interface": "Sc(0001) on Nb₂C(01−12) (anti-CdI₂ structure)", "metal_structure": "hcp", "model": "A clean film on a clean face, at 0 K. It is strained to a common cell with at least six of its atoms to a layer, and never to a smaller one or a multiple of that, even where the two lattices match, so it usually meets the face at many different sites. The work of adhesion is the work to part them, or twice the metal's surface energy if that is less. The contact angle follows from it by the Young–Dupré equation.", "method": "r²SCAN+rVV10 with PAW at 450 eV, in the DFT code. The learned potential PET-MAD searched for the face's reconstruction and the film's placing, and DFT relaxed the lowest that it found, with the ceramic's lower half held and the film's outer layers rigid. There is no dipole correction. Each material's crystal and surface energy, and an insulator's band edges, were calculated once beforehand, and aren't among this design's timed runs.", "check_against_measurements": {"summary": "The work of adhesion was compared with published wetting, mostly read at second hand (Samsonov 1980, Xiao 1996, Nicholas 1998, Frage 2002, and others). Nearly all is of liquid drops, whose works were divided by 0.78, the median ratio of the liquids' measured tensions to the calculated surface energies. Only six pairs on these crystals were scored, too few for a verdict. Changes between Ag, Cu, Co and Ni on TiN were 0.89 J/m² off, against 1.68 for predicting none. The one change of substrate was 2.7 J/m² off, against a single doubtful angle for Co on ZrN, so the least change is supported only for a change of metal. On TiN and TiC, Ag, Cu, Co and Sn came out 0.5 to 1.2 J/m² too high. Pairs that reacted in the laboratory or were disputed were left out, though some are allowed here, such as Co on TiC. The angle was not scored, and the height is unchecked. Those six are all on the rock salt structure. Two that were found later, Cu on Mo₂C and Ag on Ti₂SnC, were missed by 0.1 and 0.2 J/m². The second was calculated to wet fully, so its value is just twice silver's surface energy. The other structures are unchecked, as are films of Sb, Bi and compounds.", "properties": {"work of adhesion": {"bar": "missed, with an error in a change of 1.30 J/m² where at most 0.45 was allowed, on 4 independent changes where 8 were needed", "least_change_taken_as_resolved": "1.5 J/m²"}}}, "caution": "Some of these results are doubtful; see the notes after them.", "work_of_adhesion_J_per_m2": 3.0, "work_to_part_J_per_m2": 3.42, "work_to_part_before_sides_relax_J_per_m2": 4.3, "work_to_part_by_PET_MAD_J_per_m2": 3.04, "given_back_as_sides_relax_J_per_m2": {"film": 0.81, "ceramic": 0.07}, "contact_angle_degrees": 0, "metal_surface_energy_J_per_m2": 1.5, "ceramic_surface_energy_mean_of_both_faces_J_per_m2": 2.98, "first_layer_above_highest_ceramic_atom_angstrom": 1.78, "first_layer_to_nearest_ceramic_atom": {"Sc–Nb": {"least_angstrom": 2.84, "mean_angstrom": 2.97, "film_atoms": 12, "film_atoms_near_the_least": 12, "near_means_within_angstrom": 0.35}, "Sc–C": {"least_angstrom": 2.26, "mean_angstrom": 3.14, "film_atoms": 12, "film_atoms_near_the_least": 5, "near_means_within_angstrom": 0.35}}, "in_the_top_angstrom_of_a_cell_of_the_bare_face": "2 Nb and 1 C", "area_angstrom2": 114.9, "film_principal_strains": [0.042, -0.0363], "angle_as_laid_between_film_shortest_in_plane_bond_and_face_shortest_repeat_degrees": 10.3, "k_mesh": [3, 2, 1], "crystals": ["Nb₂C is indexed in P-3m1, with a = 3.127 Å, c = 4.972 Å, as DFT relaxed it. It started from the Materials Project's entry mp-2318, which PET-MAD relaxed first."], "structure_relaxed_by_PET_MAD": {"cell_angstrom": [[-6.254, 7.352, 0.0], [-9.381, -7.352, 0.0], [0.0, 0.0, 28.638]], "elements": ["Nb", "Nb", "Nb", "Nb", "Nb", "C", "C", "C", "C", "C", "Nb", "Nb", "Nb", "Nb", "Nb", "Nb", "Nb", "Nb", "Nb", "Nb", "C", "C", "C", "C", "C", "Nb", "Nb", "Nb", "Nb", "Nb", "Nb", "Nb", "Nb", "Nb", "Nb", "C", "C", "C", "C", "C", "Nb", "Nb", "Nb", "Nb", "Nb", "Nb", "Nb", "Nb", "Nb", "Nb", "C", "C", "C", "C", "C", "Nb", "Nb", "Nb", "Nb", "Nb", "Nb", "Nb", "Nb", "Nb", "Nb", "C", "C", "C", "C", "C", "Nb", "Nb", "Nb", "Nb", "Nb", "Sc", "Sc", "Sc", "Sc", "Sc", "Sc", "Sc", "Sc", "Sc", "Sc", "Sc", "Sc", "Sc", "Sc", "Sc", "Sc", "Sc", "Sc", "Sc", "Sc", "Sc", "Sc", "Sc", "Sc", "Sc", "Sc", "Sc", "Sc", "Sc", "Sc", "Sc", "Sc", "Sc", "Sc", "Sc", "Sc", "Sc", "Sc", "Sc", "Sc", "Sc", "Sc", "Sc", "Sc", "Sc", "Sc", "Sc", "Sc"], "positions_angstrom": [[-4.689, -1.923, 5.5], [-7.816, 5.429, 5.5], [-4.689, 5.429, 5.5], [-10.943, -1.923, 5.5], [-7.816, -1.923, 5.5], [-6.252, -3.408, 5.636], [-9.379, 3.944, 5.636], [-6.252, 3.944, 5.636], [-12.506, -3.408, 5.636], [-9.379, -3.408, 5.636], [-10.942, 2.507, 6.082], [-7.815, 2.507, 6.082], [-4.688, 2.507, 6.082], [-10.942, -4.845, 6.082], [-7.815, -4.845, 6.082], [-12.507, 0.142, 7.195], [-9.38, 0.142, 7.195], [-6.253, 0.142, 7.195], [-3.126, 0.142, 7.195], [-9.38, -7.21, 7.195], [-4.69, -1.37, 7.532], [-7.817, 5.982, 7.532], [-14.071, -1.37, 7.532], [-10.944, -1.37, 7.532], [-7.817, -1.37, 7.532], [-6.254, -2.864, 7.851], [-9.38, 4.488, 7.851], [-6.254, 4.488, 7.851], [-12.507, -2.864, 7.851], [-9.38, -2.864, 7.851], [-10.944, 2.136, 9.018], [-7.817, 2.136, 9.018], [-4.69, 2.136, 9.018], [-10.944, -5.215, 9.018], [-7.817, -5.215, 9.018], [-12.508, 0.628, 9.327], [-9.381, 0.628, 9.327], [-6.254, 0.628, 9.327], [-3.127, 0.628, 9.327], [-9.381, -6.724, 9.327], [-4.692, -0.875, 9.648], [-1.563, -0.878, 9.647], [-14.07, -0.876, 9.644], [-10.949, -0.871, 9.644], [-7.824, -0.871, 9.649], [-6.247, -3.228, 10.836], [-9.39, 4.108, 10.847], [-6.257, 4.104, 10.822], [-12.498, -3.259, 10.819], [-9.364, -3.241, 10.818], [-10.959, 2.625, 11.184], [-7.825, 2.614, 11.149], [-4.686, 2.604, 11.15], [-10.93, -4.749, 11.148], [-7.813, -4.729, 11.175], [-12.524, 1.115, 11.493], [-9.404, 1.122, 11.488], [-6.258, 1.112, 11.474], [-3.116, 1.091, 11.48], [-9.374, -6.258, 11.481], [-4.642, -1.231, 12.694], [-7.773, 6.069, 12.705], [-14.029, -1.302, 12.666], [-10.917, -1.264, 12.626], [-7.792, -1.208, 12.65], [-6.246, -2.668, 12.991], [-9.371, 4.634, 12.998], [-6.206, 4.598, 12.966], [-12.452, -2.744, 12.967], [-9.35, -2.684, 12.963], [-10.978, 3.159, 13.301], [-7.791, 3.15, 13.224], [-4.629, 3.119, 13.218], [-10.886, -4.224, 13.23], [-7.816, -4.17, 13.268], [-15.748, -2.554, 15.258], [-18.897, -2.674, 15.331], [-12.053, 0.466, 14.75], [-15.158, 0.511, 14.75], [-18.506, 0.662, 14.776], [-21.81, -1.744, 15.182], [-13.064, 2.9, 15.944], [-16.523, 2.707, 15.993], [-21.655, 1.115, 14.76], [-18.446, -6.343, 14.756], [-15.594, 5.326, 15.192], [-12.603, -2.521, 15.244], [-14.588, -1.882, 18.065], [-17.981, -2.442, 18.169], [-19.561, -5.42, 17.653], [-13.506, 1.044, 17.98], [-16.748, 0.485, 17.898], [-20.096, -0.02, 17.737], [-21.345, -2.91, 18.165], [-15.281, 3.795, 18.191], [-18.888, 2.994, 17.943], [-16.029, -4.854, 17.714], [-23.509, -0.519, 17.782], [-11.207, -1.24, 17.826], [-16.184, -2.972, 20.546], [-19.571, -3.585, 20.546], [-11.493, 0.704, 20.546], [-14.881, 0.091, 20.546], [-18.268, -0.522, 20.546], [-21.656, -1.134, 20.546], [-13.578, 3.154, 20.546], [-16.966, 2.542, 20.546], [-20.353, 1.929, 20.546], [-17.487, -6.036, 20.546], [-15.663, 5.605, 20.546], [-12.796, -2.36, 20.546], [-14.62, -1.747, 23.138], [-18.008, -2.36, 23.138], [-19.311, -5.423, 23.138], [-13.318, 1.316, 23.138], [-16.705, 0.704, 23.138], [-20.092, 0.091, 23.138], [-21.395, -2.972, 23.138], [-15.402, 3.767, 23.138], [-18.79, 3.154, 23.138], [-15.923, -4.81, 23.138], [-23.48, -0.522, 23.138], [-11.233, -1.134, 23.138]]}, "structure_relaxed_by_DFT": {"cell_angstrom": [[-6.254, 7.352, 0.0], [-9.381, -7.352, 0.0], [0.0, 0.0, 28.638]], "elements": ["Nb", "Nb", "Nb", "Nb", "Nb", "C", "C", "C", "C", "C", "Nb", "Nb", "Nb", "Nb", "Nb", "Nb", "Nb", "Nb", "Nb", "Nb", "C", "C", "C", "C", "C", "Nb", "Nb", "Nb", "Nb", "Nb", "Nb", "Nb", "Nb", "Nb", "Nb", "C", "C", "C", "C", "C", "Nb", "Nb", "Nb", "Nb", "Nb", "Nb", "Nb", "Nb", "Nb", "Nb", "C", "C", "C", "C", "C", "Nb", "Nb", "Nb", "Nb", "Nb", "Nb", "Nb", "Nb", "Nb", "Nb", "C", "C", "C", "C", "C", "Nb", "Nb", "Nb", "Nb", "Nb", "Sc", "Sc", "Sc", "Sc", "Sc", "Sc", "Sc", "Sc", "Sc", "Sc", "Sc", "Sc", "Sc", "Sc", "Sc", "Sc", "Sc", "Sc", "Sc", "Sc", "Sc", "Sc", "Sc", "Sc", "Sc", "Sc", "Sc", "Sc", "Sc", "Sc", "Sc", "Sc", "Sc", "Sc", "Sc", "Sc", "Sc", "Sc", "Sc", "Sc", "Sc", "Sc", "Sc", "Sc", "Sc", "Sc", "Sc", "Sc"], "positions_angstrom": [[-4.689, -1.923, 5.5], [-7.816, 5.429, 5.5], [-4.689, 5.429, 5.5], [-10.943, -1.923, 5.5], [-7.816, -1.923, 5.5], [-6.252, -3.408, 5.636], [-9.379, 3.944, 5.636], [-6.252, 3.944, 5.636], [-12.506, -3.408, 5.636], [-9.379, -3.408, 5.636], [-10.942, 2.507, 6.082], [-7.815, 2.507, 6.082], [-4.688, 2.507, 6.082], [-10.942, -4.845, 6.082], [-7.815, -4.845, 6.082], [-12.507, 0.142, 7.195], [-9.38, 0.142, 7.195], [-6.253, 0.142, 7.195], [-3.126, 0.142, 7.195], [-9.38, -7.21, 7.195], [-4.69, -1.37, 7.532], [-7.817, 5.982, 7.532], [-14.071, -1.37, 7.532], [-10.944, -1.37, 7.532], [-7.817, -1.37, 7.532], [-6.254, -2.864, 7.851], [-9.38, 4.488, 7.851], [-6.254, 4.488, 7.851], [-12.507, -2.864, 7.851], [-9.38, -2.864, 7.851], [-10.944, 2.136, 9.018], [-7.817, 2.136, 9.018], [-4.69, 2.136, 9.018], [-10.944, -5.215, 9.018], [-7.817, -5.215, 9.018], [-12.508, 0.628, 9.327], [-9.381, 0.628, 9.327], [-6.254, 0.628, 9.327], [-3.127, 0.628, 9.327], [-9.381, -6.724, 9.327], [-4.692, -0.885, 9.636], [-1.565, -0.89, 9.638], [-14.071, -0.887, 9.633], [-10.95, -0.883, 9.638], [-7.824, -0.882, 9.636], [-6.242, -3.224, 10.841], [-9.384, 4.119, 10.843], [-6.244, 4.108, 10.819], [-12.487, -3.263, 10.817], [-9.358, -3.24, 10.825], [-10.951, 2.632, 11.17], [-7.818, 2.625, 11.138], [-4.678, 2.611, 11.139], [-10.926, -4.746, 11.141], [-7.809, -4.726, 11.162], [-12.53, 1.116, 11.482], [-9.405, 1.123, 11.487], [-6.258, 1.116, 11.47], [-3.118, 1.09, 11.474], [-9.378, -6.255, 11.459], [-4.636, -1.213, 12.622], [-7.762, 6.096, 12.62], [-14.011, -1.284, 12.57], [-10.908, -1.262, 12.557], [-7.791, -1.205, 12.572], [-6.234, -2.646, 12.955], [-9.354, 4.668, 12.991], [-6.203, 4.632, 12.958], [-12.452, -2.726, 12.949], [-9.354, -2.666, 12.946], [-10.947, 3.196, 13.284], [-7.773, 3.168, 13.219], [-4.634, 3.141, 13.21], [-10.884, -4.219, 13.233], [-7.811, -4.14, 13.265], [-15.729, -2.388, 15.215], [-18.879, -2.564, 15.29], [-12.139, 0.481, 14.568], [-15.216, 0.56, 14.513], [-18.489, 0.712, 14.683], [-21.837, -1.762, 15.106], [-12.926, 2.879, 15.858], [-16.326, 2.665, 15.913], [-21.718, 1.015, 14.604], [-18.5, -6.344, 14.647], [-15.563, 5.374, 15.132], [-12.538, -2.463, 15.193], [-14.55, -1.928, 17.996], [-17.947, -2.493, 18.067], [-19.53, -5.424, 17.504], [-13.57, 0.975, 17.779], [-16.762, 0.344, 17.7], [-20.09, -0.036, 17.586], [-21.274, -2.87, 18.042], [-15.205, 3.861, 18.072], [-18.866, 2.948, 17.674], [-16.018, -4.827, 17.41], [-23.456, -0.487, 17.663], [-11.156, -1.205, 17.717], [-16.143, -2.932, 20.4], [-19.53, -3.545, 20.4], [-11.452, 0.744, 20.4], [-14.84, 0.131, 20.4], [-18.227, -0.481, 20.4], [-21.615, -1.094, 20.4], [-13.537, 3.195, 20.4], [-16.924, 2.582, 20.4], [-20.312, 1.969, 20.4], [-17.446, -5.995, 20.4], [-15.621, 5.645, 20.4], [-12.755, -2.319, 20.4], [-14.579, -1.707, 22.992], [-17.967, -2.319, 22.992], [-19.27, -5.383, 22.992], [-13.276, 1.357, 22.992], [-16.664, 0.744, 22.992], [-20.051, 0.131, 22.992], [-21.354, -2.932, 22.992], [-15.361, 3.807, 22.992], [-18.748, 3.195, 22.992], [-15.882, -4.77, 22.992], [-23.439, -0.481, 22.992], [-11.192, -1.094, 22.992]]}, "work_of_adhesion_is_capped": "The calculated work to part is larger than the metal's own work of cohesion, so the work of adhesion is the latter. The work to part is the interface's, and a margin of under about 0.1 J/m² doesn't settle which would break first.", "notes_on_the_results": {"warnings": ["The first layer's atoms have moved sideways against one another by 0.9 Å in rms, so that layer has turned or rearranged under the rest of the film, and the results are for that structure. In PET-MAD this placing takes 3.04 J/m² to part, against a median of 3.04 for all 16."]}, "run_times": ["search of a film's placings with PET-MAD (123 atoms): 142 s on 16 vCPUs (AMD EPYC).", "r²SCAN+rVV10 relaxation of a slab, 5 runs (48 to 123 atoms): 52 to 853 s each on 16 vCPUs (AMD EPYC)."]}